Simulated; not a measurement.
{"formula": "C14H14Cu2I2N4", "space_group": "P-1", "property": "phonon spectrum", "method": {"name": "harmonic phonons by finite displacements in r²SCAN+rVV10", "program": "The DFT code for the forces and phonopy 4.13 for the interpolation, with our own scripts for the force constants and sums", "known_error": "In our tests of r²SCAN on insulators without moments, the highest optical frequency at Γ, without any longitudinal shift, was typically 1.3% from the measured one (91 crystals) and the entropy at 298 K 1.2% (62), with nine in ten within about 6 and 4%, but one soft polar mode was 30% too low."}, "notes": ["The force constants are from frozen waves at 8 distinct wavevectors, on a superlattice that is at least 15 Å across.", "The LO–TO splitting is from Born charges and ε∞ found by perturbation theory with r²SCAN.", "The sums over the modes are given whether or not the crystal survives to each temperature, and leave out anharmonicity and thermal expansion.", "An instability between the calculated wavevectors could be missed, as could a weak one to a uniform strain.", "The Debye temperature is that of a Debye spectrum with the same mean frequency, and can lie far from the usual one, which rests on the sound waves.", "The dispersion's lines are in the reciprocal axes of the conventional cell, and run from Γ up to the wave that doubles the primitive cell. A point with * is interpolated, which is least sure for the lowest branches, and can make a real mode imaginary. At ζ = 0 the longitudinal modes have their shift for that direction. Only the lowest and the highest modes are listed, and … stands for the rest.", "Wavevectors q are in the reciprocal axes of the conventional cell.", "The values leave out spin–orbit coupling.", "The remaining notes are on the crystal's structure and ground state.", "r²SCAN binds monovalent Cu in halides too weakly against divalent Cu and the metal, by 0.3 to 0.5 eV for each Cu atom in our tests against measurement. So it makes the real CuCl, CuBr and CuI unstable, and halides with less Cu too stable.", "r²SCAN+rVV10 puts Cu's and Ag's filled d levels too high, so such a compound's gap is typically 0.6 to 1.1 eV too narrow, and can close."], "caution": "Some of these results are doubtful; see the notes after them.", "values": {"has_imaginary_modes": null, "highest_frequency_cm-1": 3173, "optical_frequencies_at_gamma_cm-1": [46, 59, 59, 68, 72, 90, 92, 103, 104, 115, 117, 123, 138, 147, 162, 170, 173, 197, 218, 218, 241, 245, 276, 284, 331, 333, 345, 401, 413, 426, 430, 461, 515, 534, 539, 553, 657, 658, 678, 696, 719, 723, 812, 817, 822, 890, 904, 920, 926, 941, 943, 975, 975, 1010, 1010, 1033, 1040, 1048, 1052, 1071, 1073, 1075, 1124, 1128, 1148, 1209, 1210, 1231, 1258, 1259, 1304, 1314, 1316, 1323, 1354, 1355, 1364, 1396, 1397, 1442, 1443, 1458, 1468, 1496, 1497, 1589, 1592, 1604, 1605, 1631, 1635, 2992, 3003, 3040, 3040, 3064, 3081, 3155, 3155, 3160, 3160, 3163, 3165, 3172, 3172], "frequencies_at_zone_boundary_cm-1": {"q = (0, 0, 1/2)": [25, 32, 37, 54, 56, 62, 68, 84, 91, 93, 95, 102, 111, 111, 120, 137, 143, 167, 167, 172, 194, 210, 216, 242, 245, 282, 283, 331, 340, 344, 402, 419, 424, 434, 462, 511, 523, 547, 555, 656, 657, 677, 697, 720, 722, 804, 821, 830, 891, 904, 918, 927, 939, 945, 975, 975, 1010, 1011, 1032, 1044, 1050, 1050, 1067, 1074, 1076, 1128, 1128, 1144, 1210, 1212, 1232, 1258, 1258, 1303, 1313, 1317, 1324, 1350, 1355, 1366, 1394, 1399, 1444, 1445, 1458, 1468, 1496, 1496, 1590, 1592, 1603, 1607, 1633, 1635, 2992, 3003, 3040, 3040, 3064, 3081, 3155, 3155, 3160, 3161, 3163, 3165, 3172, 3173], "q = (1/2, 0, 0)": [25, 39, 47, 52, 55, 58, 64, 72, 87, 98, 100, 103, 110, 114, 116, 145, 148, 165, 170, 175, 198, 202, 216, 241, 244, 283, 283, 326, 340, 343, 403, 419, 423, 434, 463, 508, 526, 546, 554, 656, 657, 678, 696, 719, 723, 811, 820, 822, 890, 906, 918, 928, 940, 945, 974, 975, 1010, 1011, 1034, 1042, 1048, 1053, 1070, 1073, 1075, 1126, 1128, 1148, 1209, 1209, 1231, 1258, 1260, 1304, 1314, 1315, 1324, 1354, 1354, 1364, 1395, 1400, 1443, 1444, 1458, 1467, 1496, 1498, 1591, 1592, 1603, 1607, 1633, 1634, 2992, 3004, 3040, 3040, 3064, 3081, 3155, 3155, 3160, 3160, 3163, 3165, 3172, 3172], "q = (0, 1/2, 1/2)": [26, 40, 45, 49, 65, 70, 70, 72, 83, 95, 95, 103, 106, 114, 120, 150, 150, 156, 169, 185, 187, 213, 216, 239, 242, 276, 286, 332, 338, 342, 399, 410, 425, 432, 461, 518, 532, 539, 554, 656, 659, 678, 696, 720, 722, 806, 819, 827, 890, 903, 919, 924, 943, 944, 975, 976, 1010, 1010, 1033, 1042, 1049, 1052, 1069, 1072, 1077, 1128, 1129, 1143, 1208, 1212, 1233, 1258, 1258, 1304, 1313, 1318, 1323, 1351, 1355, 1368, 1395, 1397, 1443, 1445, 1457, 1468, 1496, 1497, 1590, 1592, 1605, 1606, 1630, 1637, 2992, 3003, 3040, 3041, 3064, 3081, 3155, 3155, 3160, 3160, 3163, 3165, 3172, 3173], "q = (1/2, 1/2, 0)": [28, 34, 44, 51, 54, 58, 60, 80, 90, 93, 98, 109, 110, 118, 118, 132, 153, 160, 174, 178, 199, 212, 217, 242, 244, 275, 284, 332, 337, 342, 402, 413, 425, 431, 461, 515, 534, 537, 553, 656, 660, 680, 695, 722, 722, 813, 820, 822, 890, 904, 920, 926, 941, 945, 973, 976, 1010, 1011, 1033, 1041, 1047, 1053, 1071, 1073, 1076, 1124, 1127, 1148, 1208, 1210, 1232, 1258, 1259, 1304, 1314, 1318, 1321, 1354, 1356, 1364, 1395, 1397, 1443, 1444, 1460, 1467, 1496, 1497, 1590, 1592, 1604, 1605, 1630, 1635, 2992, 3003, 3040, 3040, 3064, 3081, 3155, 3155, 3160, 3160, 3163, 3165, 3172, 3173], "q = (0, 1/2, 0)": [31, 33, 46, 53, 55, 59, 66, 77, 84, 95, 98, 100, 109, 115, 118, 136, 151, 162, 174, 176, 204, 206, 213, 238, 246, 282, 284, 328, 332, 346, 403, 419, 427, 430, 463, 508, 525, 547, 554, 655, 658, 677, 697, 720, 722, 811, 817, 824, 890, 905, 919, 928, 942, 942, 975, 975, 1010, 1010, 1034, 1042, 1049, 1051, 1070, 1072, 1076, 1126, 1128, 1148, 1209, 1210, 1231, 1258, 1260, 1304, 1314, 1318, 1321, 1354, 1354, 1364, 1394, 1399, 1442, 1444, 1459, 1468, 1496, 1497, 1590, 1592, 1604, 1606, 1634, 1634, 2992, 3004, 3040, 3040, 3064, 3081, 3155, 3155, 3160, 3160, 3163, 3165, 3172, 3173], "q = (1/2, 0, 1/2)": [36, 39, 41, 49, 53, 59, 61, 87, 89, 95, 105, 108, 111, 114, 122, 143, 145, 160, 167, 178, 188, 215, 215, 237, 245, 277, 285, 332, 338, 345, 399, 415, 427, 430, 461, 517, 532, 539, 554, 657, 658, 676, 697, 720, 723, 807, 817, 829, 890, 902, 921, 925, 943, 944, 975, 975, 1010, 1011, 1033, 1042, 1050, 1050, 1069, 1072, 1076, 1128, 1129, 1143, 1210, 1212, 1233, 1258, 1258, 1303, 1313, 1318, 1324, 1351, 1354, 1367, 1396, 1397, 1443, 1444, 1459, 1468, 1496, 1496, 1591, 1591, 1604, 1606, 1630, 1637, 2992, 3003, 3040, 3040, 3064, 3081, 3155, 3155, 3160, 3160, 3163, 3165, 3172, 3173], "q = (1/2, 1/2, 1/2)": [38, 39, 48, 51, 53, 65, 72, 76, 83, 96, 98, 106, 110, 114, 118, 135, 138, 158, 166, 176, 200, 208, 216, 241, 246, 282, 283, 335, 335, 346, 401, 417, 428, 429, 462, 511, 523, 548, 555, 655, 658, 676, 698, 721, 723, 804, 819, 831, 890, 904, 919, 927, 941, 942, 974, 976, 1010, 1011, 1032, 1044, 1049, 1051, 1067, 1075, 1076, 1128, 1128, 1145, 1209, 1214, 1232, 1258, 1258, 1304, 1313, 1319, 1322, 1351, 1355, 1367, 1394, 1399, 1443, 1444, 1458, 1468, 1496, 1496, 1591, 1591, 1604, 1607, 1633, 1635, 2992, 3003, 3040, 3041, 3064, 3081, 3155, 3155, 3160, 3160, 3163, 3165, 3172, 3173]}, "dispersion_cm-1": {"(ζ, 0, 0)": {"ζ = 0": [0, 0, 0, 46, 59, 60, 68, 72, 90, 94, 103, 107, 115, 117, 123, 138, 147, "…", 3160, 3163, 3165, 3172, 3172], "ζ = 1/4*": [17, 27, 36, 47, 55, 58, 67, 77, 88, 90, 104, 107, 110, 116, 119, "…", 3160, 3163, 3165, 3172, 3172], "ζ = 1/2": [25, 39, 47, 52, 55, 58, 64, 72, 87, 98, 100, 103, 110, 114, 116, "…", 3160, 3163, 3165, 3172, 3172]}, "(0, ζ, 0)": {"ζ = 0": [0, 0, 0, 46, 59, 61, 68, 72, 90, 92, 103, 105, 115, 117, 123, 139, 147, "…", 3160, 3163, 3165, 3172, 3172], "ζ = 1/4*": [20, 24, 36, 47, 58, 60, 69, 72, 87, 93, 99, 105, 111, 117, 118, "…", 3160, 3163, 3165, 3172, 3173], "ζ = 1/2": [31, 33, 46, 53, 55, 59, 66, 77, 84, 95, 98, 100, 109, 115, 118, "…", 3160, 3163, 3165, 3172, 3173]}, "(0, 0, ζ)": {"ζ = 0": [0, 0, 0, 46, 59, 59, 68, 72, 90, 95, 103, 107, 115, 118, 123, 139, 147, "…", 3160, 3163, 3165, 3172, 3172], "ζ = 1/4*": [17, 20, 41, 46, 58, 60, 66, 79, 88, 91, 99, 105, 111, 113, 125, "…", 3161, 3163, 3165, 3172, 3172], "ζ = 1/2": [25, 32, 37, 54, 56, 62, 67, 84, 91, 93, 95, 102, 111, 111, 120, "…", 3161, 3163, 3165, 3172, 3173]}}, "density_of_states": {"bin_width_cm-1": 200, "percent_of_modes": [19, 9, 8, 6, 10, 11, 13, 7, 4, 0, 0, 0, 0, 0, 1, 12]}, "mean_frequency_cm-1": 1075, "mean_frequency_by_element_cm-1": {"Cu": 135, "C": 856, "N": 730, "H": 1669, "I": 69}, "debye_temperature_of_the_mean_frequency_K": 2061, "widest_gap_cm-1": 1355, "branch_groups": [{"branches": 23, "range_cm-1": [0, 220], "kinetic_energy_percent": {"C": 37, "I": 26, "Cu": 22}}, {"branches": 2, "range_cm-1": [237, 246], "kinetic_energy_percent": {"C": 59, "Cu": 17, "H": 13, "N": 11}}, {"branches": 2, "range_cm-1": [275, 286], "kinetic_energy_percent": {"C": 47, "Cu": 24, "H": 24}}, {"branches": 3, "range_cm-1": [326, 346], "kinetic_energy_percent": {"C": 50, "N": 26, "H": 22}}, {"branches": 1, "range_cm-1": [399, 403], "kinetic_energy_percent": {"C": 65, "N": 22, "H": 11}}, {"branches": 3, "range_cm-1": [410, 434], "kinetic_energy_percent": {"C": 46, "N": 29, "H": 25}}, {"branches": 1, "range_cm-1": [461, 463], "kinetic_energy_percent": {"C": 44, "N": 31, "H": 21}}, {"branches": 4, "range_cm-1": [508, 555], "kinetic_energy_percent": {"C": 53, "N": 32, "H": 15}}, {"branches": 2, "range_cm-1": [655, 660], "kinetic_energy_percent": {"C": 65, "N": 28}}, {"branches": 1, "range_cm-1": [676, 680], "kinetic_energy_percent": {"C": 80, "H": 11}}, {"branches": 1, "range_cm-1": [695, 698], "kinetic_energy_percent": {"C": 70, "N": 19, "H": 11}}, {"branches": 2, "range_cm-1": [719, 723], "kinetic_energy_percent": {"C": 46, "H": 39, "N": 15}}, {"branches": 3, "range_cm-1": [804, 831], "kinetic_energy_percent": {"H": 71, "C": 25}}, {"branches": 1, "range_cm-1": [890, 891], "kinetic_energy_percent": {"C": 61, "N": 22, "H": 17}}, {"branches": 1, "range_cm-1": [902, 906], "kinetic_energy_percent": {"C": 58, "N": 22, "H": 20}}, {"branches": 2, "range_cm-1": [918, 928], "kinetic_energy_percent": {"H": 69, "C": 28}}, {"branches": 2, "range_cm-1": [939, 945], "kinetic_energy_percent": {"H": 64, "C": 33}}, {"branches": 2, "range_cm-1": [973, 976], "kinetic_energy_percent": {"H": 66, "C": 33}}, {"branches": 2, "range_cm-1": [1010, 1011], "kinetic_energy_percent": {"H": 72, "C": 27}}, {"branches": 1, "range_cm-1": [1032, 1034], "kinetic_energy_percent": {"C": 59, "H": 21, "N": 20}}, {"branches": 3, "range_cm-1": [1040, 1053], "kinetic_energy_percent": {"C": 71, "N": 17, "H": 11}}, {"branches": 3, "range_cm-1": [1067, 1077], "kinetic_energy_percent": {"C": 48, "H": 33, "N": 19}}, {"branches": 2, "range_cm-1": [1124, 1129], "kinetic_energy_percent": {"H": 65, "C": 31}}, {"branches": 1, "range_cm-1": [1143, 1148], "kinetic_energy_percent": {"H": 48, "C": 37, "N": 15}}, {"branches": 2, "range_cm-1": [1208, 1214], "kinetic_energy_percent": {"H": 73, "C": 25}}, {"branches": 1, "range_cm-1": [1231, 1233], "kinetic_energy_percent": {"H": 81, "C": 14}}, {"branches": 2, "range_cm-1": [1258, 1260], "kinetic_energy_percent": {"C": 53, "H": 42}}, {"branches": 1, "range_cm-1": [1303, 1304], "kinetic_energy_percent": {"H": 85, "C": 13}}, {"branches": 3, "range_cm-1": [1313, 1324], "kinetic_energy_percent": {"C": 47, "H": 33, "N": 20}}, {"branches": 2, "range_cm-1": [1350, 1356], "kinetic_energy_percent": {"H": 74, "C": 25}}, {"branches": 1, "range_cm-1": [1364, 1368], "kinetic_energy_percent": {"H": 78, "C": 21}}, {"branches": 2, "range_cm-1": [1394, 1400], "kinetic_energy_percent": {"H": 62, "C": 19, "N": 19}}, {"branches": 2, "range_cm-1": [1442, 1445], "kinetic_energy_percent": {"C": 47, "H": 37, "N": 16}}, {"branches": 1, "range_cm-1": [1457, 1460], "kinetic_energy_percent": {"H": 89}}, {"branches": 1, "range_cm-1": [1467, 1468], "kinetic_energy_percent": {"H": 90}}, {"branches": 2, "range_cm-1": [1496, 1498], "kinetic_energy_percent": {"C": 54, "H": 39}}, {"branches": 2, "range_cm-1": [1589, 1592], "kinetic_energy_percent": {"C": 75, "H": 14, "N": 12}}, {"branches": 2, "range_cm-1": [1603, 1608], "kinetic_energy_percent": {"C": 77, "N": 12, "H": 11}}, {"branches": 2, "range_cm-1": [1630, 1637], "kinetic_energy_percent": {"C": 68, "N": 22}}, {"branches": 1, "range_cm-1": [2992, 2992], "kinetic_energy_percent": {"H": 95}}, {"branches": 1, "range_cm-1": [3003, 3004], "kinetic_energy_percent": {"H": 95}}, {"branches": 2, "range_cm-1": [3040, 3041], "kinetic_energy_percent": {"H": 92}}, {"branches": 1, "range_cm-1": [3064, 3064], "kinetic_energy_percent": {"H": 91}}, {"branches": 1, "range_cm-1": [3081, 3081], "kinetic_energy_percent": {"H": 91}}, {"branches": 6, "range_cm-1": [3155, 3165], "kinetic_energy_percent": {"H": 92}}, {"branches": 2, "range_cm-1": [3172, 3173], "kinetic_energy_percent": {"H": 91}}], "zero_point_energy_meV_per_atom": 199.8, "vibrational_free_energy_meV_per_atom": {"50 K": 199, "100 K": 198, "200 K": 191, "298 K": 181, "600 K": 128, "1000 K": 22}, "vibrational_entropy_J_per_K_mol_atoms": {"50 K": 1.8, "100 K": 4.4, "200 K": 8.6, "298 K": 12.0, "600 K": 21.0, "1000 K": 30.1}, "isochoric_heat_capacity_J_per_K_mol_atoms": {"50 K": 2.7, "100 K": 4.8, "200 K": 7.5, "298 K": 9.9, "600 K": 15.8, "1000 K": 19.7}, "isochoric_specific_heat_at_298_K_J_per_g_K": 0.575, "mean_on_site_force_constant_N_per_m": {"Cu": 97, "C": 799, "N": 632, "H": 226, "I": 44}, "rms_displacement_along_one_axis_at_298_K_Å": null, "rms_displacement_along_one_axis_at_0_K_Å": null, "rms_displacement_by_axis_at_298_K_Å": null}, "structure": {"cell": {"a": 7.659, "b": 8.025, "c": 8.108, "alpha": 117.74, "beta": 89.98, "gamma": 109.75}, "sites": [["Cu", "2i", 0.1635, 0.397, 0.3694], ["C", "2i", 0.0423, 0.0198, 0.9226], ["C", "2i", 0.1561, 0.0117, 0.3183], ["C", "2i", 0.3165, 0.0589, 0.6138], ["C", "2i", 0.3119, 0.1197, 0.4789], ["C", "2i", 0.3869, 0.6605, 0.2271], ["C", "2i", 0.4676, 0.1754, 0.7657], ["C", "2i", 0.4669, 0.283, 0.4939], ["N", "2i", 0.099, 0.1061, 0.2519], ["N", "2i", 0.3831, 0.611, 0.3651], ["H", "2i", 0.0881, 0.182, 0.9673], ["H", "2i", 0.0874, 0.8461, 0.2553], ["H", "2i", 0.1635, 0.9744, 0.8992], ["H", "2i", 0.204, 0.9239, 0.5989], ["H", "2i", 0.2656, 0.5695, 0.1119], ["H", "2i", 0.477, 0.1387, 0.8774], ["H", "2i", 0.4749, 0.3228, 0.3825], ["I", "2i", 0.1418, 0.5501, 0.7432]], "relaxed_in": "r²SCAN+rVV10", "starting_structure": "a measured one from the Crystallography Open Database"}, "ground_state": {"method": "r²SCAN+rVV10", "program": "dft", "energy_above_hull_meV_per_atom": 225, "magnetic_order": "none"}, "notes_on_the_results": {"notes": ["The optical frequencies at Γ are without the shift of the longitudinal modes, which takes none above the highest.", "The zone's boundary is listed only where a wave doubles the cell. The softest mode there has 54% of its kinetic energy on I, 22% on Cu and 17% on C. I moves furthest.", "A mode at Γ or on the zone's boundary is too soft, beside the calculation's noise, to be sure of its frequency or that it's real, so the displacements are unsettled and may be far off, and the sums at 50 to 200 K are less sure than the rest."]}, "run_times": {"this_property": ["r²SCAN+rVV10 single point, 487 runs: from 9 s (36 atoms, 4×4×4 k-mesh) to 1.7 min (72 atoms, 32 k-points) on 16 vCPUs, summing to 4.1 h.", "r²SCAN DFPT permittivity and Born charges with their ground state (36 atoms, 4×4×4 k-mesh, further k-points of its own for the field's response): 56 s on 16 vCPUs (Intel Xeon).", "phonopy, phonon spectrum and thermal properties from given force constants (36 atoms): 29 s on 4 vCPUs (AMD EPYC).", "phonopy, phonon density of states from given force constants (36 atoms): 11 s on 4 vCPUs (AMD EPYC).", "phonopy, phonon dispersion from given force constants (36 atoms): 3 s on 4 vCPUs (AMD EPYC).", "Together these used 66 vCPU-hours."]}}